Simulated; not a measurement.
{"formula": "NaPd6Si4", "space_group": "P-6m2", "property": "optical response and colour of a metal", "method": {"name": "r²SCAN", "program": "dft", "known_error": "In our tests on 21 metals, its reflectance near 633 nm missed the measured one by 4 percentage points in the median, but by 19 to 28 in copper, TiN and AuAl₂, and in an earlier test by 38 in VN."}, "notes": ["The spectrum is that of independent particles, without local fields or spin–orbit coupling. The free electrons' damping isn't calculated, but taken as 0.1 eV. The transitions between bands are smeared by 0.1 eV, and their lifetimes, which would smooth peaks and dips, are left out.", "A reflectance is a flat surface's at normal incidence, and the colour is that of its mirror reflection in daylight. They and ε are means over polarisations. The film is free-standing and has that mean ε, and the sunlight is AM1.5G. The sphere is far smaller than the wavelength, and a value for a range is a mean over photon energy. The dip is the lowest clear local minimum from 390 to 750 nm, and its place is only rough.", "The lowest plasmon is taken as the first energy at which ε₁ rises through zero with an ε₂ under 2, or under 5 if that zero is sharp. The strongest peak of energy loss can lie far higher. Over 8 eV ε₁ often grazes zero, so the plasmon can be many eV wide, and another zero could have counted. Its energy hasn't been tested against measurement."], "structure": {"cell": {"a": 7.175, "c": 3.729}, "sites": [["Na", "1a", 0, 0, 0], ["Pd", "3j", 0.5348, 0.4652, 0], ["Pd", "3k", 0.1991, 0.8009, 0.5], ["Si", "1c", "1/3", "2/3", 0], ["Si", "3k", 0.8104, 0.1896, 0.5]], "relaxed_in": "r²SCAN", "starting_structure": "a calculated one from the Alexandria database"}, "values": {"unscreened_plasma_energy_of_free_electrons_eV": 3.64, "least_unscreened_plasma_energy_over_polarisations_eV": 3.28, "polarisation_of_plasmon_and_onset": "along c", "lowest_plasmon_eV": 17.5, "interband_onset_eV": null, "reflectance_percent": {"450 nm": 51, "550 nm": 46, "633 nm": 51, "650 nm": 54}, "permittivity_at_633_nm": {"ε1": -1.6, "ε2": 14}, "dip_in_reflectance": {"wavelength_nm": 560, "reflectance_percent": 46}, "interband_ε2": {"0.5 eV": 56, "0.75 eV": 47, "1 eV": 54, "1.25 eV": 34, "1.5 eV": 20, "2 eV": 14, "3 eV": 13, "5 eV": 5.9}, "plasmonic_quality_−ε1/ε2_at_633_nm": 0.11, "colour_CIELAB": {"L*": 74, "a*": 3, "b*": -3, "C*": 5}, "sunlight_absorbed_by_an_opaque_piece_percent": 41, "daylight_through_a_10_nm_film_percent": 29, "width_of_hyperbolic_range_eV": 0.0, "absorption_of_a_small_sphere_in_water_um2_per_um3": {"400 to 700 nm": 17, "700 to 1350 nm": 5.2}, "mean_interband_ε2_from_800_to_2500_nm": 41}, "ground_state": {"method": "r²SCAN", "program": "dft", "energy_above_hull_meV_per_atom": 23, "magnetic_order": "none"}, "notes_on_the_results": {"notes": ["The free electrons' plasma energy is 3.64 eV (3.3 across c and 4.3 along c). The plasmon is given for light polarised along c, where the crystal conducts best. That polarisation's ε₁ first rises through zero at 2.11 eV, but with an ε₂ of 8.2 that is too damped to count as a plasmon. The lowest zero that is sharp, or has little loss, is the plasmon at 17.50 eV.", "For light polarised along c, the ε₂ of the transitions between bands is already over 1 at 0.3 eV, the lowest energy that is looked at, so no onset is given. A clear window, in which it stays under 1 just above the plasmon, is looked for only where the plasmon lies under 5 eV.", "At 633 nm, depending on the polarisation, it reflects 52% across c and 48% along c, a contrast of 4 points.", "Between 0.5 and 5 eV, a small sphere of it in water absorbs with its most prominent peak at 1.97 eV, where its cross-section for each volume is 17 μm² per μm³ and ε is −2.8 + 7.7i for the polarisation that absorbs most. By 5 eV that cross-section has risen further, to 75. The sphere's plasmon needs ε₁ near −3.5 and a small ε₂.", "From 2.73 eV to 3.11 eV, ε₁ is negative for one polarisation and positive for another, and that is the widest of several such stretches. But to count as hyperbolic it has to be larger in size than ε₂ in both, and no such range is 0.05 eV wide. Within that stretch it comes nearest at 2.93 eV, where ε is −3.7 + 14i across c and 3.4 + 12i along c."]}, "run_times": {"this_property": ["r²SCAN single point with independent-particle optics (11 atoms, 432 k-points, 149 bands, k·p interpolation between the k-points): 2.8 min on 4 vCPUs (Intel Xeon)."]}}